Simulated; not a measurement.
{"formula": "Zr3MnRh2", "space_group": "Cmmm", "property": "electric field gradients and quadrupole couplings", "method": {"name": "r²SCAN", "program": "dft", "known_error": "In our tests on 74 crystals, none a known magnet or with a U, 83 quadrupole couplings lay typically 10% from the measured ones, but small ones can be far off, and in four salts with nearly degenerate d orbitals Fe's Mössbauer splittings were mostly 1.6 to 3 times too large."}, "notes": ["The gradients are for atoms at rest. Vzz is the tensor's principal value of largest size. A coupling is the size of eQVzz/h, for the isotope's tabulated quadrupole moment Q (Stone, IAEA, INDC(NDS)-0833, 2021). A site's number counts its element's sites in the structure's order.", "The gradients are those of the magnetic state, whose order, uneven filling of the orbitals or slight distortion can give a site a gradient or an asymmetry that the structure's symmetry forbids. Where it makes a site's atoms differ, the largest is given. An NQR line leaves out the hyperfine field of that order, which would split it.", "The remaining notes are on the crystal's structure and ground state.", "r²SCAN can give a metal moments that are too large, or that the real one lacks, and can choose the wrong order."], "caution": "Some of these results are doubtful; see the notes after them.", "structure": {"cell": {"a": 4.598, "b": 13.97, "c": 6.666}, "sites": [["Zr", "4k", 0, 0, 0.2496], ["Zr", "8n", 0, 0.3347, 0.2537], ["Mn", "4i", 0, 0.1792, 0], ["Rh", "2b", 0.5, 0, 0], ["Rh", "2c", 0.5, 0, 0.5], ["Rh", "4j", 0, 0.1644, 0.5]], "relaxed_in": "r²SCAN", "starting_structure": "a calculated one from the Alexandria database"}, "values": {"sites": {"Zr1": {"Vzz_1e21_V_per_m2": 0.58, "asymmetry": 0.11, "isotope": "91Zr", "quadrupole_coupling_size_MHz": 2.45, "highest_NQR_line_MHz": 0.734}, "Zr2": {"Vzz_1e21_V_per_m2": -1.23, "asymmetry": 0.02, "isotope": "91Zr", "quadrupole_coupling_size_MHz": 5.24, "highest_NQR_line_MHz": 1.57}, "Mn": {"Vzz_1e21_V_per_m2": 1.37, "asymmetry": 0.36, "Vzz_axis": "along c", "isotope": "55Mn", "quadrupole_coupling_size_MHz": 10.9, "highest_NQR_line_MHz": 3.19}, "Rh1": {"Vzz_1e21_V_per_m2": 1.8, "asymmetry": 0.84}, "Rh2": {"Vzz_1e21_V_per_m2": null}, "Rh3": {"Vzz_1e21_V_per_m2": -3.55, "asymmetry": 0.58}}}, "ground_state": {"method": "r²SCAN", "program": "dft", "energy_above_hull_meV_per_atom": 72, "magnetic_order": "ferromagnetic"}, "notes_on_the_results": {"notes": ["In 10²¹ V/m², Vzz comes out as +0.06 (asymmetry 0.80) at Rh2. That isn't given as a value, since it changes much with the k-points.", "At Mn, a coarser mesh of k-points changes the gradient by 8%.", "By Löwdin's projections, Mn's d orbitals hold 5.70 electrons, and dxy + dx²−y² − (dxz + dyz)/2 − dz² is −0.03, with z along the axis of Vzz. These counts move charge from anions to cations, so they compare only between sites with like neighbours, and to about 0.03 electron. A positive imbalance makes Vzz more positive, but uneven p orbitals, which aren't counted, often outweigh it.", "At Zr1, Zr2, Rh1 and Rh3, a coarser mesh of k-points may change the gradient by up to a quarter, or by 0.04 × 10²¹ V/m² where it is small.", "Where the asymmetry is near 1, Vzz's sign and axis say little."]}, "run_times": {"this_property": ["r²SCAN single point with electric field gradients, 2 runs (12 atoms, spin-polarised): 56 s (432 k-points) and 1.7 min (900 k-points) on 16 vCPUs (AMD EPYC).", "r²SCAN single point (12 atoms, 432 k-points, spin-polarised): 66 s on 16 vCPUs (AMD EPYC).", "Together these used 59 vCPU-minutes."]}}